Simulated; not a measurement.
{"series": "H on O in SnO₂", "what_changes": "the dopant's concentration, and with it the shape of its ordered array", "about": "These values are gathered from the members' own records, and the series may have further members that aren't given here. A pair of members is compared in the methods that have both. The methods disagree on it if two put it in opposite orders, each by more than any stated margin, and it's otherwise too close to tell if one is within that margin. Signs are counted likewise. A percentage is null where the mean size is within the margin. Agreement between methods doesn't show that they're right.", "quantities": [{"quantity": "free electrons for each dopant, with holes negative", "methods_and_checks": ["Plane-wave PAW calculations in VASP 6.6.1 (our patched build) of ordered supercells with the undoped lattice, on r²SCAN's structures (with rVV10 in a layered host), with no spin–orbit coupling. Our own script unfolds their bands onto the host's."], "members": [{"member": "1.04% of the O sites (5.7×10²⁰ cm⁻³)", "r²SCAN": 1.0, "TASK": 1.0, "LAK": 1.0}, {"member": "1.56% of the O sites (8.6×10²⁰ cm⁻³)", "note": "In HSE06, r²SCAN, TASK and LAK its effect on the Fermi level is uncertain.", "HSE06": 1.0, "r²SCAN": 1.0, "TASK": 1.0, "LAK": 1.0}, {"member": "2.08% of the O sites (1.1×10²¹ cm⁻³)", "note": "In HSE06, r²SCAN, TASK and LAK its effect on the Fermi level is uncertain. In TASK it mixes so much with the band that its mass is rough.", "HSE06": 1.0, "r²SCAN": 1.0, "TASK": 1.0, "LAK": 1.0}, {"member": "3.12% of the O sites (1.7×10²¹ cm⁻³)", "note": "In HSE06, r²SCAN, TASK and LAK its effect on the Fermi level is uncertain. In r²SCAN, TASK and LAK it mixes so much with the band that its mass is rough.", "HSE06": 1.0, "r²SCAN": 1.0, "TASK": 1.0, "LAK": 1.0}], "agreement": {"margin": 0.15, "all methods": {"on_each_member's_sign": {"agree": 4, "disagree": 0}, "on_each_pair's_order": {"agree": 0, "disagree": 0, "too_close_to_tell": 6}}, "TASK against r²SCAN": {"on_each_member's_sign": {"agree": 4, "disagree": 0}, "on_each_pair's_order": {"agree": 0, "disagree": 0, "too_close_to_tell": 6}, "mean_difference": 0.0, "mean_absolute_difference_as_percent_of_the_mean_size": 0.0, "mean_absolute_difference_in_changes_between_members_as_percent_of_their_mean_size": null}, "LAK against r²SCAN": {"on_each_member's_sign": {"agree": 4, "disagree": 0}, "on_each_pair's_order": {"agree": 0, "disagree": 0, "too_close_to_tell": 6}, "mean_difference": 0.0, "mean_absolute_difference_as_percent_of_the_mean_size": 0.0, "mean_absolute_difference_in_changes_between_members_as_percent_of_their_mean_size": null}, "HSE06 against r²SCAN": {"on_each_member's_sign": {"agree": 3, "disagree": 0}, "on_each_pair's_order": {"agree": 0, "disagree": 0, "too_close_to_tell": 3}, "mean_difference": 0.0, "mean_absolute_difference_as_percent_of_the_mean_size": 0.0, "mean_absolute_difference_in_changes_between_members_as_percent_of_their_mean_size": null}}}, {"quantity": "the change in the gap between the host's band edges, at the undoped lattice, in eV", "methods_and_checks": ["Plane-wave PAW calculations in VASP 6.6.1 (our patched build) of ordered supercells with the undoped lattice, on r²SCAN's structures (with rVV10 in a layered host), with no spin–orbit coupling. Our own script unfolds their bands onto the host's. None of these functionals has the carriers' dynamical screening, which narrows a real doped crystal's gap, and only the hybrid has part of their exchange. The gap's narrowing by carriers missed our check: for Si in β-Ga₂O₃ and Zn in GaAs, HSE06 gave only about 12% of that inferred from measurements, and the meta-GGAs about 5%. For 11 isovalent dopants in tetrahedral hosts and In₂O₃, HSE06's change of gap, with the lattice free, always had the measured sign, and a median error of 0.02 eV, or 18% (15 to 34% in the meta-GGAs). It missed our check on the differences between one host's dopants. The array's shape matters. For 147 dopants in two shapes of cell, scaled to one concentration, r²SCAN's change of gap differed by a median of 0.012 eV (28% of it), and for one in ten by over 0.04 eV, or more than its own size. The edges are the host's own, at Γ and at Γ, and each is the mean of any states that the dopant splits, at one k-point of the cell. Its own states, a split-off one or another valley may lie further into the gap."], "members": [{"member": "1.04% of the O sites (5.7×10²⁰ cm⁻³)", "r²SCAN": 0.126, "TASK": 0.101, "LAK": 0.115}, {"member": "1.56% of the O sites (8.6×10²⁰ cm⁻³)", "note": "In HSE06, r²SCAN, TASK and LAK its effect on the Fermi level is uncertain.", "HSE06": 0.113, "r²SCAN": 0.195, "TASK": 0.158, "LAK": 0.178}, {"member": "2.08% of the O sites (1.1×10²¹ cm⁻³)", "note": "In HSE06, r²SCAN, TASK and LAK its effect on the Fermi level is uncertain. In TASK it mixes so much with the band that its mass is rough.", "HSE06": 0.17, "r²SCAN": 0.271, "TASK": 0.222, "LAK": 0.248}, {"member": "3.12% of the O sites (1.7×10²¹ cm⁻³)", "note": "In HSE06, r²SCAN, TASK and LAK its effect on the Fermi level is uncertain. In r²SCAN, TASK and LAK it mixes so much with the band that its mass is rough.", "HSE06": 0.282, "r²SCAN": 0.412, "TASK": 0.34, "LAK": 0.38}], "agreement": {"margin": 0.01, "all methods": {"on_each_member's_sign": {"agree": 4, "disagree": 0}, "on_each_pair's_order": {"agree": 6, "disagree": 0}}, "TASK against r²SCAN": {"on_each_member's_sign": {"agree": 4, "disagree": 0}, "on_each_pair's_order": {"agree": 6, "disagree": 0}, "mean_difference": -0.0457, "mean_absolute_difference_as_percent_of_the_mean_size": 18.2, "mean_absolute_difference_in_changes_between_members_as_percent_of_their_mean_size": 16.4}, "LAK against r²SCAN": {"on_each_member's_sign": {"agree": 4, "disagree": 0}, "on_each_pair's_order": {"agree": 6, "disagree": 0}, "mean_difference": -0.0208, "mean_absolute_difference_as_percent_of_the_mean_size": 8.3, "mean_absolute_difference_in_changes_between_members_as_percent_of_their_mean_size": 7.4}, "HSE06 against r²SCAN": {"on_each_member's_sign": {"agree": 3, "disagree": 0}, "on_each_pair's_order": {"agree": 3, "disagree": 0}, "mean_difference": -0.104, "mean_absolute_difference_as_percent_of_the_mean_size": 35.6, "mean_absolute_difference_in_changes_between_members_as_percent_of_their_mean_size": 22.1}}}, {"quantity": "the change in the gap once the lattice is free, in eV", "methods_and_checks": ["Plane-wave PAW calculations in VASP 6.6.1 (our patched build) of ordered supercells with the undoped lattice, on r²SCAN's structures (with rVV10 in a layered host), with no spin–orbit coupling. Our own script unfolds their bands onto the host's. None of these functionals has the carriers' dynamical screening, which narrows a real doped crystal's gap, and only the hybrid has part of their exchange. The gap's narrowing by carriers missed our check: for Si in β-Ga₂O₃ and Zn in GaAs, HSE06 gave only about 12% of that inferred from measurements, and the meta-GGAs about 5%. For 11 isovalent dopants in tetrahedral hosts and In₂O₃, HSE06's change of gap, with the lattice free, always had the measured sign, and a median error of 0.02 eV, or 18% (15 to 34% in the meta-GGAs). It missed our check on the differences between one host's dopants. The array's shape matters. For 147 dopants in two shapes of cell, scaled to one concentration, r²SCAN's change of gap differed by a median of 0.012 eV (28% of it), and for one in ten by over 0.04 eV, or more than its own size. The edges are the host's own, at Γ and at Γ, and each is the mean of any states that the dopant splits, at one k-point of the cell. Its own states, a split-off one or another valley may lie further into the gap. To that is added the undoped host's change of gap, in r²SCAN, under the strain that would free the doped cell."], "members": [{"member": "1.04% of the O sites (5.7×10²⁰ cm⁻³)", "r²SCAN": 0.078, "TASK": 0.053, "LAK": 0.066}, {"member": "1.56% of the O sites (8.6×10²⁰ cm⁻³)", "note": "In HSE06, r²SCAN, TASK and LAK its effect on the Fermi level is uncertain.", "HSE06": 0.042, "r²SCAN": 0.123, "TASK": 0.087, "LAK": 0.106}, {"member": "2.08% of the O sites (1.1×10²¹ cm⁻³)", "note": "In HSE06, r²SCAN, TASK and LAK its effect on the Fermi level is uncertain. In TASK it mixes so much with the band that its mass is rough.", "HSE06": 0.078, "r²SCAN": 0.179, "TASK": 0.13, "LAK": 0.156}, {"member": "3.12% of the O sites (1.7×10²¹ cm⁻³)", "note": "In HSE06, r²SCAN, TASK and LAK its effect on the Fermi level is uncertain. In r²SCAN, TASK and LAK it mixes so much with the band that its mass is rough.", "HSE06": 0.15, "r²SCAN": 0.28, "TASK": 0.207, "LAK": 0.248}], "agreement": {"margin": 0.01, "all methods": {"on_each_member's_sign": {"agree": 4, "disagree": 0}, "on_each_pair's_order": {"agree": 6, "disagree": 0}}, "TASK against r²SCAN": {"on_each_member's_sign": {"agree": 4, "disagree": 0}, "on_each_pair's_order": {"agree": 6, "disagree": 0}, "mean_difference": -0.0458, "mean_absolute_difference_as_percent_of_the_mean_size": 27.7, "mean_absolute_difference_in_changes_between_members_as_percent_of_their_mean_size": 23.7}, "LAK against r²SCAN": {"on_each_member's_sign": {"agree": 4, "disagree": 0}, "on_each_pair's_order": {"agree": 6, "disagree": 0}, "mean_difference": -0.021, "mean_absolute_difference_as_percent_of_the_mean_size": 12.7, "mean_absolute_difference_in_changes_between_members_as_percent_of_their_mean_size": 10.0}, "HSE06 against r²SCAN": {"on_each_member's_sign": {"agree": 3, "disagree": 0}, "on_each_pair's_order": {"agree": 3, "disagree": 0}, "mean_difference": -0.104, "mean_absolute_difference_as_percent_of_the_mean_size": 53.6, "mean_absolute_difference_in_changes_between_members_as_percent_of_their_mean_size": 31.2}}}, {"quantity": "the Fermi level's depth into the conduction band, in eV", "methods_and_checks": ["Plane-wave PAW calculations in VASP 6.6.1 (our patched build) of ordered supercells with the undoped lattice, on r²SCAN's structures (with rVV10 in a layered host), with no spin–orbit coupling. Our own script unfolds their bands onto the host's. The rise of the absorption edge, or of the Fermi level over the valence edge, missed our check: for 10 donors in oxides and GaN, HSE06's was always above the measured one, by a median of 0.24 eV, or 82%, and the meta-GGAs' by 0.23 to 0.29 eV. It had the right order in 39 of the 41 pairs of one lab's samples that differ by over 0.05 eV. Between two shapes of cell, for 120 donors and acceptors in r²SCAN, the dopant's effect on the Fermi level differed by a median of 0.006 eV (2% of its depth), and for one in ten by over 0.04 eV (9%). Its effect on the mass differed by under 4% of the mass for nine in ten."], "members": [{"member": "1.04% of the O sites (5.7×10²⁰ cm⁻³)", "r²SCAN": 0.795, "TASK": 0.731, "LAK": 0.763}, {"member": "1.56% of the O sites (8.6×10²⁰ cm⁻³)", "note": "In HSE06, r²SCAN, TASK and LAK its effect on the Fermi level is uncertain.", "HSE06": 0.973, "r²SCAN": 0.927, "TASK": 0.856, "LAK": 0.894}, {"member": "2.08% of the O sites (1.1×10²¹ cm⁻³)", "note": "In HSE06, r²SCAN, TASK and LAK its effect on the Fermi level is uncertain. In TASK it mixes so much with the band that its mass is rough.", "HSE06": 0.985, "r²SCAN": 0.924, "TASK": 0.832, "LAK": 0.886}, {"member": "3.12% of the O sites (1.7×10²¹ cm⁻³)", "note": "In HSE06, r²SCAN, TASK and LAK its effect on the Fermi level is uncertain. In r²SCAN, TASK and LAK it mixes so much with the band that its mass is rough.", "HSE06": 1.136, "r²SCAN": 1.056, "TASK": 0.983, "LAK": 1.029}], "agreement": {"margin": 0.03, "all methods": {"on_each_member's_sign": {"agree": 4, "disagree": 0}, "on_each_pair's_order": {"agree": 5, "disagree": 0, "too_close_to_tell": 1}}, "TASK against r²SCAN": {"on_each_member's_sign": {"agree": 4, "disagree": 0}, "on_each_pair's_order": {"agree": 5, "disagree": 0, "too_close_to_tell": 1}, "mean_difference": -0.075, "mean_absolute_difference_as_percent_of_the_mean_size": 8.1, "mean_absolute_difference_in_changes_between_members_as_percent_of_their_mean_size": 10.9}, "LAK against r²SCAN": {"on_each_member's_sign": {"agree": 4, "disagree": 0}, "on_each_pair's_order": {"agree": 5, "disagree": 0, "too_close_to_tell": 1}, "mean_difference": -0.0325, "mean_absolute_difference_as_percent_of_the_mean_size": 3.5, "mean_absolute_difference_in_changes_between_members_as_percent_of_their_mean_size": 4.3}, "HSE06 against r²SCAN": {"on_each_member's_sign": {"agree": 3, "disagree": 0}, "on_each_pair's_order": {"agree": 2, "disagree": 0, "too_close_to_tell": 1}, "mean_difference": 0.0623, "mean_absolute_difference_as_percent_of_the_mean_size": 6.4, "mean_absolute_difference_in_changes_between_members_as_percent_of_their_mean_size": 25.8}}}, {"quantity": "the electrons' optical mass, in free electron masses", "methods_and_checks": ["Plane-wave PAW calculations in VASP 6.6.1 (our patched build) of ordered supercells with the undoped lattice, on r²SCAN's structures (with rVV10 in a layered host), with no spin–orbit coupling. Our own script unfolds their bands onto the host's. The masses missed our check against measured plasma energies: for 10 pairs of host and dopant, HSE06's median error was 32%, and the meta-GGAs' 19 to 34%. In HSE06, Mo in In₂O₃ got no mass, and counts as a miss. P in Ge was within 1%, Sn in In₂O₃ about 10% too light, C in GaAs 45% too heavy, and Nb in SrTiO₃ 65% too light. Two labs' masses for Al in ZnO themselves differ by a factor of 1.8. Between two shapes of cell, for 120 donors and acceptors in r²SCAN, the dopant's effect on the Fermi level differed by a median of 0.006 eV (2% of its depth), and for one in ten by over 0.04 eV (9%). Its effect on the mass differed by under 4% of the mass for nine in ten."], "members": [{"member": "1.04% of the O sites (5.7×10²⁰ cm⁻³)", "r²SCAN": 0.384, "TASK": 0.406, "LAK": 0.394}, {"member": "1.56% of the O sites (8.6×10²⁰ cm⁻³)", "note": "In HSE06, r²SCAN, TASK and LAK its effect on the Fermi level is uncertain.", "HSE06": 0.414, "r²SCAN": 0.445, "TASK": 0.468, "LAK": 0.456}, {"member": "2.08% of the O sites (1.1×10²¹ cm⁻³)", "note": "In HSE06, r²SCAN, TASK and LAK its effect on the Fermi level is uncertain. In TASK it mixes so much with the band that its mass is rough.", "HSE06": 0.508, "r²SCAN": 0.555, "TASK": 0.606, "LAK": 0.574}, {"member": "3.12% of the O sites (1.7×10²¹ cm⁻³)", "note": "In HSE06, r²SCAN, TASK and LAK its effect on the Fermi level is uncertain. In r²SCAN, TASK and LAK it mixes so much with the band that its mass is rough.", "HSE06": 0.568, "r²SCAN": 0.626, "TASK": 0.652, "LAK": 0.64}], "agreement": {"margin": 0.05, "all methods": {"on_each_member's_sign": {"agree": 4, "disagree": 0}, "on_each_pair's_order": {"agree": 5, "disagree": 0, "too_close_to_tell": 1}}, "TASK against r²SCAN": {"on_each_member's_sign": {"agree": 4, "disagree": 0}, "on_each_pair's_order": {"agree": 5, "disagree": 0, "too_close_to_tell": 1}, "mean_difference": 0.0305, "mean_absolute_difference_as_percent_of_the_mean_size": 6.1, "mean_absolute_difference_in_changes_between_members_as_percent_of_their_mean_size": 10.8}, "LAK against r²SCAN": {"on_each_member's_sign": {"agree": 4, "disagree": 0}, "on_each_pair's_order": {"agree": 6, "disagree": 0}, "mean_difference": 0.0135, "mean_absolute_difference_as_percent_of_the_mean_size": 2.7, "mean_absolute_difference_in_changes_between_members_as_percent_of_their_mean_size": 3.6}, "HSE06 against r²SCAN": {"on_each_member's_sign": {"agree": 3, "disagree": 0}, "on_each_pair's_order": {"agree": 3, "disagree": 0}, "mean_difference": -0.0453, "mean_absolute_difference_as_percent_of_the_mean_size": 8.4, "mean_absolute_difference_in_changes_between_members_as_percent_of_their_mean_size": 14.9}}}, {"quantity": "the electrons' optical mass over that of the undoped host's rigid bands with as many, less one, in %", "methods_and_checks": ["Plane-wave PAW calculations in VASP 6.6.1 (our patched build) of ordered supercells with the undoped lattice, on r²SCAN's structures (with rVV10 in a layered host), with no spin–orbit coupling. Our own script unfolds their bands onto the host's. Between two shapes of cell, for 120 donors and acceptors in r²SCAN, the dopant's effect on the Fermi level differed by a median of 0.006 eV (2% of its depth), and for one in ten by over 0.04 eV (9%). Its effect on the mass differed by under 4% of the mass for nine in ten."], "members": [{"member": "1.04% of the O sites (5.7×10²⁰ cm⁻³)", "r²SCAN": 12.0, "TASK": 13.0, "LAK": 12.0}, {"member": "1.56% of the O sites (8.6×10²⁰ cm⁻³)", "note": "In HSE06, r²SCAN, TASK and LAK its effect on the Fermi level is uncertain.", "HSE06": 15.0, "r²SCAN": 18.0, "TASK": 21.0, "LAK": 20.0}, {"member": "2.08% of the O sites (1.1×10²¹ cm⁻³)", "note": "In HSE06, r²SCAN, TASK and LAK its effect on the Fermi level is uncertain. In TASK it mixes so much with the band that its mass is rough.", "HSE06": 32.0, "r²SCAN": 37.0, "TASK": 47.0, "LAK": 41.0}, {"member": "3.12% of the O sites (1.7×10²¹ cm⁻³)", "note": "In HSE06, r²SCAN, TASK and LAK its effect on the Fermi level is uncertain. In r²SCAN, TASK and LAK it mixes so much with the band that its mass is rough.", "HSE06": 32.0, "r²SCAN": 38.0, "TASK": 42.0, "LAK": 41.0}], "agreement": {"margin": 8.0, "all methods": {"on_each_member's_sign": {"agree": 4, "disagree": 0}, "on_each_pair's_order": {"agree": 4, "disagree": 0, "too_close_to_tell": 2}}, "TASK against r²SCAN": {"on_each_member's_sign": {"agree": 4, "disagree": 0}, "on_each_pair's_order": {"agree": 4, "disagree": 0, "too_close_to_tell": 2}, "mean_difference": 4.5, "mean_absolute_difference_as_percent_of_the_mean_size": 17.1, "mean_absolute_difference_in_changes_between_members_as_percent_of_their_mean_size": 28.9}, "LAK against r²SCAN": {"on_each_member's_sign": {"agree": 4, "disagree": 0}, "on_each_pair's_order": {"agree": 4, "disagree": 0, "too_close_to_tell": 2}, "mean_difference": 2.25, "mean_absolute_difference_as_percent_of_the_mean_size": 8.6, "mean_absolute_difference_in_changes_between_members_as_percent_of_their_mean_size": 13.4}, "HSE06 against r²SCAN": {"on_each_member's_sign": {"agree": 3, "disagree": 0}, "on_each_pair's_order": {"agree": 2, "disagree": 0, "too_close_to_tell": 1}, "mean_difference": -4.67, "mean_absolute_difference_as_percent_of_the_mean_size": 15.1, "mean_absolute_difference_in_changes_between_members_as_percent_of_their_mean_size": 15.0}}}, {"quantity": "the rise of the vertical absorption edge with electrons, at the undoped lattice, in eV", "methods_and_checks": ["Plane-wave PAW calculations in VASP 6.6.1 (our patched build) of ordered supercells with the undoped lattice, on r²SCAN's structures (with rVV10 in a layered host), with no spin–orbit coupling. Our own script unfolds their bands onto the host's. None of these functionals has the carriers' dynamical screening, which narrows a real doped crystal's gap, and only the hybrid has part of their exchange. The rise of the absorption edge, or of the Fermi level over the valence edge, missed our check: for 10 donors in oxides and GaN, HSE06's was always above the measured one, by a median of 0.24 eV, or 82%, and the meta-GGAs' by 0.23 to 0.29 eV. It had the right order in 39 of the 41 pairs of one lab's samples that differ by over 0.05 eV."], "members": [{"member": "1.04% of the O sites (5.7×10²⁰ cm⁻³)", "r²SCAN": 1.048, "TASK": 0.96, "LAK": 1.006}, {"member": "1.56% of the O sites (8.6×10²⁰ cm⁻³)", "note": "In HSE06, r²SCAN, TASK and LAK its effect on the Fermi level is uncertain.", "HSE06": 1.25, "r²SCAN": 1.284, "TASK": 1.179, "LAK": 1.235}, {"member": "2.08% of the O sites (1.1×10²¹ cm⁻³)", "note": "In HSE06, r²SCAN, TASK and LAK its effect on the Fermi level is uncertain. In TASK it mixes so much with the band that its mass is rough.", "HSE06": 1.345, "r²SCAN": 1.386, "TASK": 1.248, "LAK": 1.326}, {"member": "3.12% of the O sites (1.7×10²¹ cm⁻³)", "note": "In HSE06, r²SCAN, TASK and LAK its effect on the Fermi level is uncertain. In r²SCAN, TASK and LAK it mixes so much with the band that its mass is rough.", "HSE06": 1.651, "r²SCAN": 1.704, "TASK": 1.564, "LAK": 1.646}], "agreement": {"margin": 0.03, "all methods": {"on_each_member's_sign": {"agree": 4, "disagree": 0}, "on_each_pair's_order": {"agree": 6, "disagree": 0}}, "TASK against r²SCAN": {"on_each_member's_sign": {"agree": 4, "disagree": 0}, "on_each_pair's_order": {"agree": 6, "disagree": 0}, "mean_difference": -0.118, "mean_absolute_difference_as_percent_of_the_mean_size": 8.7, "mean_absolute_difference_in_changes_between_members_as_percent_of_their_mean_size": 9.1}, "LAK against r²SCAN": {"on_each_member's_sign": {"agree": 4, "disagree": 0}, "on_each_pair's_order": {"agree": 6, "disagree": 0}, "mean_difference": -0.0522, "mean_absolute_difference_as_percent_of_the_mean_size": 3.9, "mean_absolute_difference_in_changes_between_members_as_percent_of_their_mean_size": 3.0}, "HSE06 against r²SCAN": {"on_each_member's_sign": {"agree": 3, "disagree": 0}, "on_each_pair's_order": {"agree": 3, "disagree": 0}, "mean_difference": -0.0427, "mean_absolute_difference_as_percent_of_the_mean_size": 2.9, "mean_absolute_difference_in_changes_between_members_as_percent_of_their_mean_size": 4.5}}}, {"quantity": "the lattice's mean linear strain over the dopants' density, in Å³", "methods_and_checks": ["r²SCAN in VASP 6.6.1 (our patched build): the stress of an ordered supercell, relaxed at the undoped lattice, over the host's stiffness. Against measured lattices, for 17 dopants in Si, Ge, diamond, GaAs, GaSb and two oxides, the median error in the strain over the dopants' density was 0.25 Å³, or 9%, with every sign right, which passed our check. In those oxides, Nb's in SrTiO₃ was 1% too large, and Sn's in In₂O₃ 37% too small. It has no layered host."], "members": [{"member": "1.04% of the O sites (5.7×10²⁰ cm⁻³)", "r²SCAN": 2.33}, {"member": "1.56% of the O sites (8.6×10²⁰ cm⁻³)", "note": "In HSE06, r²SCAN, TASK and LAK its effect on the Fermi level is uncertain.", "r²SCAN": 2.29}, {"member": "2.08% of the O sites (1.1×10²¹ cm⁻³)", "note": "In HSE06, r²SCAN, TASK and LAK its effect on the Fermi level is uncertain. In TASK it mixes so much with the band that its mass is rough.", "r²SCAN": 2.2}, {"member": "3.12% of the O sites (1.7×10²¹ cm⁻³)", "note": "In HSE06, r²SCAN, TASK and LAK its effect on the Fermi level is uncertain. In r²SCAN, TASK and LAK it mixes so much with the band that its mass is rough.", "r²SCAN": 2.12}]}]}